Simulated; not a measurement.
{"formula": "Y2IrCu", "space_group": "P4/mmm", "property": "orbital make-up of the electronic states", "method": {"name": "r²SCAN, with Löwdin's projections of the states", "program": "our DFT code", "known_error": "In our tests on 61 crystals, our DFT code and VASP agreed within 0.05 eV on a centre and 1 point on a share nine times in ten, but another choice of orbitals often changes a share by 10 to 60% of itself, and typically moves a centre by 0.1 eV, or by 0.3 for an early metal's d and 0.7 for a metal's p."}, "notes": ["Our DFT code projects the states on free atoms' orbitals, made orthogonal by Löwdin's method, and our own script averages over energy, so counts and shares are approximate.", "A shell's centre is the mean energy of the middle 80% of its filled states, over all its element's atoms, and its marks are the means around their 10% and 90% points. Its count includes its share of the bonds, so a formally empty shell has one too.", "Energies are from the Fermi level, and states are counted down to −12 eV, or −17 for Y 4d. A shell may have gaps between its marks, so its centre is a mean and needn't be a level. Weight in a distant band can pull a mark far out, and the centre too.", "Densities of states are of both spins, and are converged to about 5%, except beside narrow peaks and in dips. Those at the Fermi level are averaged over about 0.1 eV, so beside a steep edge they take in its tail.", "The rest of the states lies in shells that aren't named, such as most elements' outer s, or in no orbital, as between the atoms. Most metals' empty p shells aren't projected on, so their neighbours' counts and shares take in part of that weight.", "The d shell of Y is wide enough to take in part of the neighbours' states, so its weight in the filled states and at the Fermi level can be too high.", "These states are calculated without spin–orbit coupling, which would split Ir 5d."], "caution": "The crystal's structure or ground state is in some doubt; see the notes after the results.", "structure": {"cell": {"a": 4.857, "c": 3.431}, "sites": [["Y", "2e", 0, 0.5, 0.5], ["Ir", "1a", 0, 0, 0], ["Cu", "1c", 0.5, 0.5, 0]], "relaxed_in": "r²SCAN", "starting_structure": "a calculated one from the Open Quantum Materials Database"}, "values": {"filled_shells": {"Y 4d": {"electrons_per_atom": 2.2, "centre_eV": -2.49, "lower_mark_eV": -4.3, "upper_mark_eV": -0.4}, "Ir 5d": {"electrons_per_atom": 8.1, "centre_eV": -2.54, "lower_mark_eV": -3.7, "upper_mark_eV": -1.6}, "Cu 3d": {"electrons_per_atom": 9.7, "centre_eV": -3.26, "lower_mark_eV": -3.7, "upper_mark_eV": -2.6}}, "states_at_the_fermi_level_per_eV_per_atom": 0.58, "mean_states_per_eV_per_atom_in_ranges_from_the_fermi_level": {"−1.5 to 0 eV": 0.44, "−0.3 to 0 eV": 0.52, "0 to 0.3 eV": 0.66, "0 to 1.5 eV": 0.59}, "shares_at_the_fermi_level_percent": {"Y 4d": 53, "Ir 5d": 15, "Cu 3d": 5, "the rest": 27}, "states_at_the_fermi_level_per_eV_per_atom_of_its_element": {"Y 4d": 0.62, "Ir 5d": 0.34, "Cu 3d": 0.12}}, "ground_state": {"method": "r²SCAN", "program": "our DFT code", "energy_above_hull_meV_per_atom": 60, "magnetic_order": "none"}, "notes_on_the_results": {"notes": ["Within 1.5 eV of the Fermi level the density of states, per eV and atom and averaged over about 0.1 eV, is highest (0.68) at +0.20 eV. Within 1.5 eV of the Fermi level it is lowest (0.34) at −1.30 eV.", "The remaining notes are on the crystal's structure and ground state.", "The crystal lies 60 meV per atom above another structure of this formula, one from Alexandria in space group P2_1/m."]}, "run_times": {"this_property": ["Our DFT code, r²SCAN single point with density of states (4 atoms, 490 k-points, 3,724-point k-mesh for the density of states): 32 s on 4 vCPUs (Intel Xeon)."]}}